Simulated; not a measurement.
{"title": "H₂(g) → H* + H*, at an adatom and the nearest rest atom (bare Ga and bare Ga) on GaN(0001)-2×2 with Ga adatoms", "sort": "dissociative adsorption", "process": "epitaxy on GaN from the vapour, or its doping, pretreatment or contamination", "equation": "H₂(g) → H* + H*", "surface": "GaN(0001)-2×2 with Ga adatoms: the face that ends in Ga, with one adatom over a second-layer atom (the T4 site) and one rest atom in each 2×2 unit. It is clean. The site is an adatom and the nearest rest atom (Ga and Ga), which are bare. In the equation, * marks a group on the surface.", "molecules": ["hydrogen"], "series": [{"series": "dissociative adsorption, as the reaction changes (crystal: GaN; face: (0001)-2×2 with metal adatoms; cover of the other sites: none; at an adatom and the nearest rest atom (bare Ga and bare Ga))", "what_changes": "the reaction", "here": "H₂(g) → H* + H*"}, {"series": "dissociative adsorption, as the crystal changes (reaction: H₂(g) → H* + H*; face: (0001)-2×2 with metal adatoms; cover of the other sites: none; site: an adatom and the nearest rest atom)", "what_changes": "the crystal", "here": "GaN, at an adatom and the nearest rest atom (bare Ga and bare Ga)"}, {"series": "dissociative adsorption, as the face changes (reaction: H₂(g) → H* + H*; crystal: GaN; cover of the other sites: none)", "what_changes": "the face", "here": "(0001)-2×2 with metal adatoms, at an adatom and the nearest rest atom (bare Ga and bare Ga)"}], "method": {"slab": "The slab has 8 atomic layers, and was built at the bulk's r²SCAN+rVV10 lattice constants. Its lowest two layers are held, as is the underside's ending of H on three dangling bonds in four and BF₃ on the fourth. The top's reconstruction and cover were chosen, and weren't tested against others. For this record DFT relaxed all but the 45 held atoms of the slab's 120 (Ga₅₁B₃N₄₈H₉F₉), in a periodic cell of 11.01 by 11.01 Å at 120° (1.05 nm²) that is 25 Å high.", "dft": "Plane-wave PAW DFT in our DFT code, with a cutoff of 570 eV (around which the plane waves fade out), a 2×2 mesh of k-points shifted from Γ by 0.5 and 0.5 of a step, Gaussian smearing of 0.02 eV and a dipole correction. Each gas is one molecule in a box, at the same cutoff. Structures were converged on r²SCAN+rVV10's own forces, to 0.03 eV/Å unless a doubt says otherwise, by our optimiser, in which a learned potential only chooses the next point. Each energy is then a single point with a search for lower electronic states, magnetic ones included. The values in HSE06-D3(BJ), rev-vdW-DF2 and RPBE are such single points on r²SCAN+rVV10's structures, and not those methods' own minima or saddles. RPBE has no dispersion term, so can put a state that dispersion binds, as it does a large adsorbed molecule, far too high.", "search": "Paths were searched with the potential PET-MAD (PET-MAD-S 1.6, learned from r²SCAN without spin), with D3(BJ) added. From 2 choices of reacting atoms it relaxed 97 poses with the bonds half made, tried to climb from 3 of them to saddles, and drove the bonds from 10 other starts, and found 13 paths, repeats included. The choices were of these sorts: H goes to the Ga adatom and H to the Ga rest atom; H goes to the Ga rest atom and H to the Ga adatom. 2 of the lowest paths were then tried in DFT. The record gives one that runs downhill from the gas if there is one, and otherwise the lowest, preferring those without side reactions. Each saddle has a negative curvature in DFT, and was followed down on both sides. A lower path, or another reaction altogether, may exist. Any barrier between the gas and the path's start wasn't searched for in DFT.", "zero_point_terms": "They are harmonic, from the vibrations of 10 atoms at and around the reacting bonds, with all the others held. Each is for r²SCAN+rVV10's own states, and needn't suit a method whose value is between others.", "warnings": "The optimiser's points go through the program's interface for dynamics, which can warn of a trajectory's energy whenever the search jumps to an unrelated structure. A real change of electronic state at a given structure shows against its single point, and is then listed as a doubt."}, "known_errors": ["This sort of step missed our check against measurements. Against 3 measured activation energies of hydrides' and HCl's sticking on Si(001) and Ge(001), with zero-point terms added and the lowest of our mechanisms for each, r²SCAN+rVV10 was off by 0.33 eV on average (98% of their mean size), and too low in each. On the same structures the error was 0.26 eV (77%) in HSE06-D3(BJ), 0.21 eV (62%) in rev-vdW-DF2, 0.19 eV (57%) in RPBE. An apparent activation energy of sticking is only a rough measure of the saddle's energy from the gas.", "In 94 random steps of this kind, a second search with two to four times the tries found a path more than 0.1 eV lower, or one with no barrier, in 6, where barriers averaged 1.0 eV. Six slower ones hadn't ended, and neither search can find a mechanism that wasn't among its routes.", "On our structures, mostly of non-metals, VASP's single points repeated 133 of r²SCAN+rVV10's barriers to 0.008 eV on average (1% of their mean size), and 159 reaction energies to 0.012 eV (1%). A finer k-mesh moved such values by under 0.01 eV on average (under 1%), and by 0.17 eV at most.", "Energies are electronic ones, extrapolated to no smearing, with no zero-point, thermal or entropy terms and no spin–orbit coupling. They hold for this slab and coverage, and the slab's size wasn't varied for this case."], "reacting_bonds": {"site_and_mechanism": "H goes to the Ga adatom and H to the Ga rest atom", "bonds_to_form": ["H121–Ga119", "H122–Ga3"], "bonds_to_break": ["H121–H122"]}, "outcome": "One saddle was found on the path.", "values": [{"quantity": "barrier", "definition": "The energy of the saddle less that of the path's start.", "eV": {"r²SCAN+rVV10": 0.32, "HSE06-D3(BJ)": 0.38, "rev-vdW-DF2": 0.34, "RPBE": 0.39}, "agreement": "The slab's 3 methods with dispersion span 0.06 eV, or 19% of r²SCAN+rVV10's value.", "zero_point_term_to_add_eV": {"r²SCAN+rVV10": -0.07}}, {"quantity": "saddle's energy from the gas", "definition": "The energy of the saddle less that of the reactants apart. It's negative where the saddle lies below the gas's level.", "eV": {"r²SCAN+rVV10": 0.11, "HSE06-D3(BJ)": 0.14, "rev-vdW-DF2": 0.22, "RPBE": 0.49}, "agreement": "The slab's 3 methods with dispersion agree on the sign, and span 0.11 eV, or 100% of r²SCAN+rVV10's value. RPBE, without dispersion, has the same sign as r²SCAN+rVV10.", "zero_point_term_to_add_eV": {"r²SCAN+rVV10": 0.02}}, {"quantity": "reverse barrier", "definition": "The energy of the saddle less that of the path's end.", "eV": {"r²SCAN+rVV10": 1.39, "HSE06-D3(BJ)": 1.45, "rev-vdW-DF2": 1.3, "RPBE": 1.29}, "agreement": "The slab's 3 methods with dispersion span 0.15 eV, or 11% of r²SCAN+rVV10's value.", "zero_point_term_to_add_eV": {"r²SCAN+rVV10": -0.09}}, {"quantity": "largest rise", "definition": "Each method's own largest rise from one state to a later one, between the reactants and the products, among the states that it calculated. In r²SCAN+rVV10 it's from the path's start to the saddle.", "eV": {"r²SCAN+rVV10": 0.32, "HSE06-D3(BJ)": 0.38, "rev-vdW-DF2": 0.34, "RPBE": 0.49}, "agreement": "The slab's 3 methods with dispersion span 0.06 eV, or 19% of r²SCAN+rVV10's value.", "zero_point_term_to_add_eV": {"r²SCAN+rVV10": -0.07}}, {"quantity": "adsorption energy", "definition": "The energy of the path's start less that of the reactants apart. It's negative where the gas binds, before it reacts. Only places near the reacting sites were searched.", "eV": {"r²SCAN+rVV10": -0.21, "HSE06-D3(BJ)": -0.24, "rev-vdW-DF2": -0.11, "RPBE": 0.1}, "agreement": "The slab's 3 methods with dispersion agree on the sign, and span 0.13 eV, or 62% of r²SCAN+rVV10's value. RPBE, without dispersion, has the opposite sign to r²SCAN+rVV10.", "zero_point_term_to_add_eV": {"r²SCAN+rVV10": 0.1}}, {"quantity": "reaction energy", "definition": "The energy of the path's end less that of the reactants apart. It's negative where the step releases energy. The product is the minimum in which this path ends, and may not be the lowest.", "eV": {"r²SCAN+rVV10": -1.28, "HSE06-D3(BJ)": -1.31, "rev-vdW-DF2": -1.08, "RPBE": -0.8}, "agreement": "The slab's 3 methods with dispersion agree on the sign, and span 0.23 eV, or 18% of r²SCAN+rVV10's value. RPBE, without dispersion, has the same sign as r²SCAN+rVV10.", "zero_point_term_to_add_eV": {"r²SCAN+rVV10": 0.12}}], "rate_constants": {"about": "log₁₀ of rates in s⁻¹ over one saddle at one site, by harmonic transition-state theory. Each takes its method's energies, and r²SCAN+rVV10's quantum vibrations of the atoms that the zero-point terms cover, with those under 50 cm⁻¹ raised to that. The spread is that of the methods with dispersion. It isn't the whole error, since tunnelling, other paths, anharmonic motion and the other atoms' entropy are left out. None is given where a barrier is too low for the theory, or from a molecule that the method binds by under 3kT. They haven't been checked against measurements, and aren't rates of growth or etching.", "tables": [{"of": "From the gas over the saddle. It's for a free site and an ideal gas at 1 Torr, and holds while adsorbed molecules mostly desorb again. None is given where they would mostly fill the site.", "rates": [{"celsius": 700, "log10_per_second": {"r²SCAN+rVV10": 3.2, "HSE06-D3(BJ)": 3.0, "rev-vdW-DF2": 2.6, "RPBE": 1.2}, "spread_in_decades": 0.6}, {"celsius": 900, "log10_per_second": {"r²SCAN+rVV10": 3.3, "HSE06-D3(BJ)": 3.2, "rev-vdW-DF2": 2.8, "RPBE": 1.7}, "spread_in_decades": 0.5}, {"celsius": 1100, "log10_per_second": {"r²SCAN+rVV10": 3.4, "HSE06-D3(BJ)": 3.3, "rev-vdW-DF2": 3.0, "RPBE": 2.0}, "spread_in_decades": 0.4}]}, {"of": "Backwards from the path's end over the saddle.", "rates": [{"celsius": 700, "log10_per_second": {"r²SCAN+rVV10": 6.4, "HSE06-D3(BJ)": 6.1, "rev-vdW-DF2": 6.9, "RPBE": 6.9}, "spread_in_decades": 0.8}, {"celsius": 900, "log10_per_second": {"r²SCAN+rVV10": 7.6, "HSE06-D3(BJ)": 7.3, "rev-vdW-DF2": 8.0, "RPBE": 8.0}, "spread_in_decades": 0.7}, {"celsius": 1100, "log10_per_second": {"r²SCAN+rVV10": 8.4, "HSE06-D3(BJ)": 8.2, "rev-vdW-DF2": 8.8, "RPBE": 8.8}, "spread_in_decades": 0.6}]}]}, "states": {"about": "All of these are r²SCAN+rVV10's, unless a key names another method. An atom's number is its place in the cell, and a bonded neighbour is any atom within about 1.3 times the sum of the covalent radii, which at a saddle can be a mere contact. Energies count from the surface before the step, with any arriving gas far away. An imaginary wavenumber is from DFT's curvature along a direction that the optimiser's model gave, so its size is a lower limit. Stiff vibrations are the harmonic ones above 1300 cm⁻¹, of the atoms around the reacting bonds alone. A slab's gap and edges are those of the whole thin slab at its k-points, surface states and underside included, so they aren't the material's own. Those points omit Γ, so they can overstate even the slab's gap, and serve only to compare states. Where a molecule has no bound empty level, its LUMO is a state of its box. The dipole is the whole cell's, and is positive where its positive end is on top.", "in_order": [{"state": "the surface before the step", "is": "a minimum", "bonded_neighbours_Å": {"Ga3": "N17 1.89, N15 1.89, N13 1.89", "Ga119": "Ga4 2.45, Ga6 2.45, Ga1 2.45"}, "bader_charges_e": {"Ga3": 1.59, "Ga119": 0.02}, "gap_eV": {"r²SCAN+rVV10": 1.21, "HSE06-D3(BJ)": 1.7}, "band_edges_from_the_vacuum_eV": {"r²SCAN+rVV10": {"highest_filled": -4.92, "lowest_empty": -3.71}, "HSE06-D3(BJ)": {"highest_filled": -5.01, "lowest_empty": -3.32}}, "dipole_e_Å": 1.11}, {"state": "the arriving gas", "is": "a molecule of H₂", "lengths_Å": {"H121–H122": 0.74}, "stiff_vibrations_per_cm": [4431], "bonded_neighbours_Å": {"H121": "H122 0.74", "H122": "H121 0.74"}, "bader_charges_e": {"H121": 0.0, "H122": 0.0}, "homo_lumo_gap_eV": {"r²SCAN+rVV10": 10.91, "HSE06-D3(BJ)": 11.49}}, {"state": "the path's start", "is": "a minimum", "energy_eV": -0.21, "lengths_Å": {"H121–Ga119": 3.19, "H122–Ga3": 2.2, "H121–H122": 0.76}, "stiff_vibrations_per_cm": [4061], "bonded_neighbours_Å": {"Ga3": "N17 1.89, N15 1.89, N13 1.89", "Ga119": "Ga4 2.44, Ga6 2.45, Ga1 2.45", "H121": "H122 0.76", "H122": "H121 0.76"}, "bader_charges_e": {"Ga3": 1.63, "Ga119": 0.0, "H121": 0.01, "H122": -0.02, "sum over the atoms from the gas": -0.01}, "gap_eV": {"r²SCAN+rVV10": 1.2, "HSE06-D3(BJ)": 1.69}, "dipole_e_Å": 1.17}, {"state": "the saddle", "is": "a saddle", "energy_eV": 0.11, "lengths_Å": {"H121–Ga119": 2.01, "H122–Ga3": 1.71, "H121–H122": 1.04}, "angles_deg": {"H122–H121–Ga119": 154, "H121–H122–Ga3": 115}, "imaginary_wavenumber_per_cm": 656, "stiff_vibrations_per_cm": [1455], "bonded_neighbours_Å": {"Ga3": "H122 1.71, N15 1.94, N13 1.95, N17 1.95", "Ga119": "Ga1 2.44, Ga4 2.48, Ga6 2.57", "H121": "none", "H122": "Ga3 1.71"}, "bader_charges_e": {"Ga3": 1.52, "Ga119": 0.04, "H121": -0.04, "H122": -0.29, "sum over the atoms from the gas": -0.33}, "gap_eV": {"r²SCAN+rVV10": 1.18, "HSE06-D3(BJ)": 1.66}, "dipole_e_Å": 1.17}, {"state": "the path's end", "is": "a minimum", "energy_eV": -1.28, "lengths_Å": {"H121–Ga119": 1.83, "H122–Ga3": 1.55, "H121–H122": 3.15}, "stiff_vibrations_per_cm": [1349, 1974], "bonded_neighbours_Å": {"Ga3": "H122 1.55, N15 1.97, N13 1.99, N17 1.99", "Ga119": "H121 1.83, Ga4 2.45, Ga1 2.45, Ga6 2.87", "H121": "Ga6 1.70, Ga119 1.83", "H122": "Ga3 1.55"}, "bader_charges_e": {"Ga3": 1.49, "Ga119": 0.27, "H121": -0.45, "H122": -0.39, "sum over the atoms from the gas": -0.84}, "gap_eV": {"r²SCAN+rVV10": 1.06, "HSE06-D3(BJ)": 1.54}, "dipole_e_Å": 1.18, "other_bonds_since_the_reactants": "Ga6–H121 formed"}]}, "structures": {"about": "Positions in Å of the reacting groups and the atoms that hold them, with the vacuum along +z. The slab is periodic in its plane, so two bonded atoms may be printed a cell apart. The minima and saddles are r²SCAN+rVV10's.", "the path's start": "Ga1 3.68 0.02 16.54; Ga3 0.92 1.59 16.16; Ga4 6.39 1.59 16.54; Ga6 3.68 3.16 16.54; N13 1.85 -0.02 15.79; N15 -0.94 1.59 15.80; N17 1.85 3.20 15.80; Ga119 4.59 1.59 18.19; H121 1.40 1.59 18.32; H122 0.63 1.59 18.34", "the saddle": "Ga1 3.66 -0.03 16.48; Ga3 0.93 1.60 16.42; Ga4 6.37 1.62 16.49; Ga6 3.65 3.15 16.43; N13 1.84 -0.01 15.79; N15 -0.92 1.59 15.82; N17 1.84 3.20 15.76; Ga119 4.54 1.49 18.17; H121 2.60 1.97 18.03; H122 1.58 1.76 17.99", "the path's end": "Ga1 3.61 0.00 16.44; Ga3 0.90 1.59 16.56; Ga4 6.43 1.62 16.48; Ga6 3.66 3.15 16.35; N13 1.81 0.00 15.79; N15 -0.93 1.59 15.80; N17 1.83 3.18 15.80; Ga119 4.74 1.26 18.21; H121 3.86 2.85 18.02; H122 0.98 1.59 18.10"}, "run_times": ["relaxations with the learned potential PET-MAD and D3(BJ) (120 atoms): 30 s on 8 vCPUs (Intel Xeon).", "search for the step's paths with the learned potential PET-MAD and D3(BJ) (122 atoms): 385 s on 16 vCPUs (Intel Xeon).", "r²SCAN+rVV10 relaxation in our DFT code, with the learned potential PET-MAD choosing the steps, 2 runs (120 to 122 atoms): 122 to 152 s each on 16 vCPUs (AMD EPYC).", "r²SCAN+rVV10 single point in our DFT code, with a search for lower electronic states, 5 runs (120 to 122 atoms): 235 to 321 s each on 16 vCPUs (AMD EPYC).", "r²SCAN+rVV10 relaxation of a molecule in our DFT code, with the learned potential PET-MAD choosing the steps (2 atoms): 30 s on 8 vCPUs (AMD EPYC).", "r²SCAN+rVV10 single point of a molecule in our DFT code, with a search for lower electronic states (2 atoms): 32 s on 8 vCPUs (AMD EPYC).", "r²SCAN+rVV10 search for saddles and their ends in our DFT code, with the learned potential PET-MAD choosing the steps (122 atoms): 1,035 s on 16 vCPUs (AMD EPYC).", "rev-vdW-DF2 single point of a molecule in our DFT code, with a search for lower electronic states (2 atoms): 13 s on 8 vCPUs (Intel Xeon).", "RPBE single point of a molecule in our DFT code, with a search for lower electronic states (2 atoms): 9 s on 8 vCPUs (Intel Xeon).", "HSE06-D3(BJ) single point of a molecule in our DFT code, with a search for lower electronic states (2 atoms): 13 s on 8 vCPUs (AMD EPYC).", "rev-vdW-DF2 single point in our DFT code, with a search for lower electronic states (120 atoms): 209 s on 16 vCPUs (AMD EPYC).", "RPBE single point in our DFT code, with a search for lower electronic states (120 atoms): 147 s on 16 vCPUs (AMD EPYC).", "HSE06-D3(BJ) single point in our DFT code, with a search for lower electronic states (120 atoms): 24 s on one H200.", "rev-vdW-DF2 single points on 3 structures in our DFT code, with a search for lower electronic states (122 atoms): 486 s on 16 vCPUs (AMD EPYC).", "RPBE single points on 3 structures in our DFT code, with a search for lower electronic states (122 atoms): 582 s on 16 vCPUs (AMD EPYC).", "HSE06-D3(BJ) single points on 3 structures in our DFT code, with a search for lower electronic states (122 atoms): 76 s on one H200.", "r²SCAN+rVV10 force constants by finite differences in our DFT code, 4 runs (120 to 122 atoms): 761 to 1,035 s each on 16 vCPUs (AMD EPYC).", "r²SCAN+rVV10 force constants by finite differences in our DFT code (2 atoms): 34 s on 8 vCPUs (AMD EPYC)."]}